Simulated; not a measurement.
{"formula": "PrAgPb", "space_group": "P6_3mc", "property": "orbital make-up of the electronic states", "method": {"name": "r²SCAN, with Löwdin's projections of the states", "program": "our DFT code", "known_error": "In our tests on 61 crystals, our DFT code and VASP agreed within 0.05 eV on a centre and 1 point on a share nine times in ten, but another choice of orbitals often changes a share by 10 to 60% of itself, and typically moves a centre by 0.1 eV, or by 0.3 for an early metal's d and 0.7 for a metal's p."}, "notes": ["Our DFT code projects the states on free atoms' orbitals, made orthogonal by Löwdin's method, and our own script averages over energy, so counts and shares are approximate.", "A shell's centre is the mean energy of the middle 80% of its filled states, over all its element's atoms, and its marks are the means around their 10% and 90% points. Its count includes its share of the bonds, so a formally empty shell has one too.", "Energies are from the Fermi level, and states are counted down to −12 eV, or −17 for Pr 5d, Pb 6s and Pb 6p. A shell may have gaps between its marks, so its centre is a mean and needn't be a level. Weight in a distant band can pull a mark far out, and the centre too.", "Densities of states are of both spins, and are converged to about 5%, except beside narrow peaks and in dips. Those at the Fermi level are averaged over about 0.1 eV, so beside a steep edge they take in its tail.", "The rest of the states lies in shells that aren't named, such as most elements' outer s, or in no orbital, as between the atoms. Most metals' empty p shells aren't projected on, so their neighbours' counts and shares take in part of that weight.", "The d shell of Pr is wide enough to take in part of the neighbours' states, so its weight in the filled states and at the Fermi level can be too high.", "These states are calculated without spin–orbit coupling, which would split Pb 6p.", "The remaining notes are on the crystal's structure and ground state.", "Pr is calculated as trivalent, with its 4f electrons held in the core, so their moment and levels are left out. Its PAW file is pslibrary's, regenerated with an added f projector that was set by agreement with VASP.", "The ground state's values with spin–orbit coupling are our DFT code's without it, plus the changes that VASP finds in r²SCAN, since our DFT code can't add it with our PAW files that hold 4f electrons in the core."], "caution": "The crystal's structure or ground state is in some doubt; see the notes after the results.", "structure": {"cell": {"a": 4.874, "c": 7.8}, "sites": [["Pr", "2a", 0, 0, 0], ["Ag", "2b", "1/3", "2/3", 0.1923], ["Pb", "2b", "1/3", "2/3", 0.7813]], "relaxed_in": "r²SCAN", "starting_structure": "a calculated one from the Materials Project"}, "values": {"filled_shells": {"Pr 5d": {"electrons_per_atom": 2.2, "centre_eV": -2.24, "lower_mark_eV": -6.8, "upper_mark_eV": -0.7}, "Ag 4d": {"electrons_per_atom": 9.8, "centre_eV": -5.25, "lower_mark_eV": -5.5, "upper_mark_eV": -4.7}, "Pb 6s": {"electrons_per_atom": 1.5, "centre_eV": -9.15, "lower_mark_eV": -9.6, "upper_mark_eV": -5.9}, "Pb 6p": {"electrons_per_atom": 3.2, "centre_eV": -2.19, "lower_mark_eV": -4.9, "upper_mark_eV": -1.0}}, "states_at_the_fermi_level_per_eV_per_atom": 0.13, "mean_states_per_eV_per_atom_in_ranges_from_the_fermi_level": {"−1.5 to 0 eV": 0.54, "−0.3 to 0 eV": 0.061, "0 to 0.3 eV": 0.32, "0 to 1.5 eV": 0.52}, "shares_at_the_fermi_level_percent": {"Pr 5d": 69, "Pb 6p": 19, "Ag 4d": 5, "Pb 6s": 1, "the rest": 7}, "states_at_the_fermi_level_per_eV_per_atom_of_its_element": {"Pr 5d": 0.28, "Ag 4d": 0.02, "Pb 6s": 0.002, "Pb 6p": 0.074}}, "ground_state": {"method": "r²SCAN", "program": "our DFT code", "energy_above_hull_meV_per_atom": 0, "magnetic_order_without_4f_moments": "none"}, "notes_on_the_results": {"notes": ["Within 1.5 eV of the Fermi level the density of states, per eV and atom and averaged over about 0.1 eV, is highest (1.36) at −1.15 eV. It stays above half of that from −1.53 to −0.93 eV, which reaches beyond those 1.5 eV. Within 1.5 eV of the Fermi level it is lowest (0.053) at −0.15 eV.", "The remaining notes are on the crystal's structure and ground state.", "Learned potentials relaxed some other structures of this formula and put them higher, and DFT didn't calculate them, so one may still be lower."]}, "run_times": {"this_property": ["Our DFT code, r²SCAN single point with density of states (6 atoms, 405 k-points, 2,304-point k-mesh for the density of states): 48 s on 4 vCPUs (AMD EPYC)."]}}